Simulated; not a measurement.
{"formula": "La2IrAu3Ge4", "space_group": "P4mm", "property": "phonon-limited electrical resistivity", "method": {"name": "Harmonic phonons and their coupling to the electrons by linear response in r²SCAN, without spin–orbit coupling, and then the Boltzmann equation, whose result our own script scales to the converged plasma energy", "program": "dft", "known_error": "In our tests it gave 0.35 to 1.6 times the measured resistivities of 37 compounds, and typically 0.85 times."}, "notes": ["The mesh of phonons stands for a supercell 13 Å wide. The electrons' smearing of 0.4 eV, with which the phonons were calculated, can hide a weak charge-density wave. For the sums over the Fermi surface, the phonons and their coupling were interpolated onto a much denser mesh.", "The resistivity that is given without an axis is the inverse of the conductivity's mean over directions, the mean free path is a mean too, and the plasma energy a root mean square.", "Spin–orbit coupling is left out, which may matter with Ir and Au.", "In our tests on 20 superconductors, λ in r²SCAN was typically 1.5 times the value inferred from experiment."], "caution": "Some of these results are doubtful; see the notes after them.", "structure": {"cell": {"a": 4.461, "c": 10.261}, "sites": [["La", "1a", 0, 0, 0], ["La", "1b", 0.5, 0.5, 0.4898], ["Ir", "1a", 0, 0, 0.3552], ["Au", "1b", 0.5, 0.5, 0.117], ["Au", "2c", 0.5, 0, 0.7392], ["Ge", "1a", 0, 0, 0.5909], ["Ge", "1b", 0.5, 0.5, 0.8729], ["Ge", "2c", 0.5, 0, 0.2501]], "relaxed_in": "r²SCAN", "starting_structure": "a guess, made by putting other elements into another crystal's structure, and relaxing or resizing it with learned potentials"}, "values": {"resistivity_300K_microohm_cm": 29, "resistivity_by_axis_300K_microohm_cm": {"a": 24, "c": 46}, "resistivity_rise_300K_percent_per_K": 0.35, "resistivity_77K_microohm_cm": 5.8, "resistivity_of_8nm_wire_along_best_of_three_axes_300K_microohm_cm": 39, "current_weighted_mean_free_path_300K_nm": 6.8, "drude_lifetime_300K_fs": 8.9, "electronic_thermal_conductivity_by_wiedemann_franz_300K_W_per_m_K": 26, "plasma_energy_eV": 4.4, "plasma_energy_by_axis_eV": {"a": 4.8, "c": 3.5}, "root_mean_square_fermi_speed_1e6_m_per_s": 0.69, "states_of_both_spins_at_fermi_level_per_eV_per_atom": 0.32, "electron_phonon_coupling_lambda": 0.47, "transport_electron_phonon_coupling": 0.47, "phonon_energy_below_which_half_of_the_transport_coupling_lies_meV": 8.6, "phonon_energy_below_which_half_of_the_resistivity_at_77K_lies_meV": 7.2}, "ground_state": {"method": "r²SCAN", "program": "dft", "energy_above_hull_meV_per_atom": 0, "magnetic_order": "none"}, "notes_on_the_results": {"notes": ["In μΩ cm, the resistivity is 1207 times the transport coupling, λ_tr, over the square of the plasma energy in eV, times 0.98 for how fully 300 K excites the phonons, and times 1.00 for the rest: the current favours the states that scatter least, and the bands change within kT of the Fermi level. The rise with temperature and the value at 77 K are by Ziman's formula, which at 77 K lay 10 to 80% above the full Boltzmann equation in our tests.", "The wire is a square one along a, the best of three directions at right angles, whose walls scatter every electron diffusely. Wires in other directions may differ: in our two tests on cubic metals, they gave up to 7% more in NiAl, and about twice as much in ReO₃.", "The mean free path isn't scaled to the converged plasma energy, and its convergence with the mesh for the Fermi surface wasn't checked. With an eighth of the points on the mesh for the Fermi surface, the resistivity comes out within 1%, and the wire's differs by under 1%. The full mesh's density of states is within 3% of the converged one. The phonons' own mesh wasn't refined. At q = (0, 0, 0.5), q = (0.5, 0, 0.5) and q = (0.5, 0.5, 0.5) in the reciprocal axes of the cell that is given, where a distortion would double the primitive cell, the phonons are merely interpolated, so an instability there could be missed."]}, "run_times": {"this_property": ["r²SCAN single point, 2 runs (10 atoms): 9 s (75 k-points) and 44 s (432 k-points) on 4 vCPUs (Intel Xeon).", "r²SCAN relaxation (10 atoms, 196 k-points, 2 steps): 10 s on 16 vCPUs (Intel Xeon).", "r²SCAN DFPT electron–phonon coupling with its ground state, Boltzmann resistivity and Eliashberg equations (10 atoms, 216 k-points, 8-point q-mesh, 4,096-point fine k- and q-mesh): 31 min on 60 vCPUs (Intel Xeon).", "Together these used 32 vCPU-hours."]}}